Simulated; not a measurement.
{"formula": "InAs", "space_group": "F-43m", "property": "point defect", "of": {"defect": "F on As's site"}, "method": {"name": "r²SCAN+rVV10 supercell at one k-point, searched from several starting structures in PBEsol, corrected for its size, and set against HSE06's band edges, with the energies of the states that are stable or nearly so from a larger supercell of 128 atoms", "program": "VASP 6.6.1, with our DFT code for the band edges and the permittivity, and pydefect 0.10.1 for the correction", "known_error": "This sort of defect wasn't checked systematically, but donors' levels deeper than 0.1 eV were 0.4 eV from measured ones on average, and anion vacancies' 0.6 eV; formation energies were 0.5 eV off for Schottky and Frenkel pairs, nearly all in halides, and a like calculation of neutral oxygen vacancies was 0.8 eV off; those tests had no larger supercell. This method failed a later check on impurities in Ge, which was that check's only host with a gap under 1 eV. It missed 7 of 21 measured levels, and we allowed at most a fifth. With each missed one put at a band edge, it was off by 24% of the gap on average, and a guess of mid-gap by 23%. That leaves out 9 more, which it hadn't settled or hadn't been run for."}, "notes": ["F₂ is taken as no richer than at 1000 K and 1 bar, and all else is at 0 K.", "Only the nearest neighbours are listed, so longer bonds may be left out."], "caution": "Some of these results are doubtful; see the notes after them.", "structure": {"cell": {"a": 6.082}, "sites": [["In", "4a", 0, 0, 0], ["As", "4c", 0.25, 0.25, 0.25]], "relaxed_in": "r²SCAN+rVV10", "starting_structure": "a measured one from the Crystallography Open Database"}, "values": {"host_band_gap_eV": 0.43, "stable_charges": [2, 0], "further_charges_may_be_stable": true, "transition_levels": [{"charges": "+2/0", "above_valence_band_eV": 0.3, "below_conduction_band_eV": 0.13}], "formation_energy_with_fermi_level_at_valence_band_top_eV": {"+2": 0.88, "0": 1.47}, "formation_energy_with_fermi_level_in_mid_gap_eV": 1.3, "growth_for_these_energies": {"favours_the_defect": "most", "chemical_potentials_from_elements_at_0_K_eV": {"F": -3.78, "As": -0.72}, "in_equilibrium_with": ["elemental In", "solid InF₂ from Alexandria"]}}, "ground_state": {"method": "r²SCAN+rVV10", "program": "our DFT code", "energy_above_hull_meV_per_atom": 0, "magnetic_order": "none"}, "notes_on_the_results": {"notes": ["Charges from +2 to 0 were calculated, in a supercell of 54 atoms whose images lie 12.9 Å apart. There, at one mean-value k-point, away from Γ, VASP relaxed ten defect structures with PBEsol, and then, with r²SCAN+rVV10, the best at each charge that the defect held. A relaxation stops, often at its first step in the second functional, once it is predicted to gain under 4 meV more in the first or 8 meV in the second, and that gain is counted. One that runs out of steps may have up to 50 meV left. The size correction (after Kumagai and Oba) uses a static permittivity of 14.9, from our DFT code's perturbation theory with r²SCAN. That functional gives this crystal a direct gap of only 0.15 eV, so the permittivity is a rough one, from a coarse k-mesh that avoids the points of high symmetry.", "Aligned by the mean electrostatic potential, HSE06's valence-band top lies 0.14 eV below r²SCAN+rVV10's, and its conduction-band bottom 0.15 eV above r²SCAN+rVV10's, whose gap is 0.13 eV with the supercell's settings. Unless it is said below, a deep level stays put while those edges move, so its depth changes by that edge's shift.", "With r²SCAN+rVV10, VASP also relaxed the states that are stable or nearly so in a larger supercell, of 128 atoms whose images lie 17.2 Å apart, and corrected them likewise. That changed their energies by −0.02 eV at +2, +0.05 eV at +1 and −0.01 eV at 0. The results include those changes, while the structures and any other state's energy are the first cell's. Counting from the valence-band top, the first cell alone gave (+2/0) unsettled at 0.29 eV.", "The level (+2/0) is where those two charges cross, but the charge +1 may be stable between them, since not every starting structure settled in the search for a distortion that traps its electron. The charge of 0 may not be stable at all, since the state at a charge of +1 may lie lower.", "At a charge of +2, it has 2 In at 2.25 Å, where As had 4 In at 2.63 Å (of which 2 In are now 3.45 to 3.71 Å away), and lies 0.8 Å off the site. At a charge of 0, it has 2 In at 2.24 Å, where As had 4 In at 2.63 Å (of which 2 In are now 3.03 to 3.09 Å away), and lies 1.1 Å off the site.", "No run was made at a negative charge, since the search stops where PBEsol shows no level of the defect's own for more electrons, so such a state isn't ruled out. Not every starting structure settled in the search for a distortion that traps an electron at a charge of +2, so a lower state at a charge of +1 may have been missed.", "These further numbers aren't settled. By r²SCAN+rVV10's own states, at +2, +1 and 0, (+2/+1) lies 0.11 eV inside the conduction band.", "This defect has settled charges or levels only in r²SCAN+rVV10, so no other functional confirms them.", "The remaining notes are on the crystal's structure and ground state.", "In r²SCAN+rVV10, a gap as narrow as this crystal's is often half the real one, or less."]}, "run_times": {"this_property": ["Our DFT code, r²SCAN single point, 2 runs (2 atoms): 2 s (6×6×6 k-mesh) and 6 s (9×9×9 k-mesh) on 4 vCPUs (AMD EPYC 9R45).", "Our DFT code, r²SCAN single point with band energies, 4 runs (2 atoms, 7×7×7 k-mesh): from 3 s (bands at 2 k-points) to 5 s (bands at 4 k-points) on 4 vCPUs, summing to 16 s.", "Our DFT code, HSE06 single point with band energies, 2 runs (2 atoms, 7×7×7 k-mesh): 5 s (bands at 1 k-point) and 17 s (bands at 2 k-points) on 16 vCPUs (AMD EPYC).", "Our DFT code, r²SCAN DFPT permittivity and Born charges with their ground state (2 atoms, 5×5×5 k-mesh): 16 s on 4 vCPUs (Intel Xeon Platinum 8488C).", "Our DFT code, r²SCAN DFPT Γ-point phonons with their ground state (2 atoms, 5×5×5 k-mesh): 31 s on 4 vCPUs (Intel Xeon Platinum 8259CL).", "pydefect, finite-size charge corrections, 10 runs: 1 to 3 s each on 4 vCPUs (AMD EPYC), summing to 21 s.", "Its runs, timed or not, include those on the perfect crystal, and any on an element, but not those behind its hull of competing phases."]}}